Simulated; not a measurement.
{"material": "amorphous La₀.₈Al₀.₂O₀.₉₁N₀.₃₉ on monolayer WS₂", "family": "amorphous insulators on monolayer channels", "design": {"channel": "WS2", "host": "La", "guest": "Al", "share": 0.2, "nitrogen": 0.3}, "what": "one periodic stack of amorphous La₀.₈Al₀.₂O₀.₉₁N₀.₃₉ and monolayer WS₂, with two interfaces", "formula": "Al9La36W12H8N19O43S24", "method": "A stack is periodic, with one perfect trigonal prismatic sheet of 12 formula units between the two faces of a film of the insulator. The film was melted and quenched alone by the learned potential PET-MAD, with every mass set to 25 u, and four hydrogens on each face, which extra anions balance (two H₂O in an oxide). Restraints kept it within 21 Å, the anions apart, and each hydrogen on an anion near its face. That potential, with D3's dispersion, laid the sheet on the film and set the stack's height. Then r²SCAN+rVV10 relaxed its atoms for up to about eight steps at Γ, and r²SCAN at one other k-point lined up the sheet and the film's middle by the potentials at their atoms. The insulator's edges are medians over 6 cells of the glass alone, which PET-MAD quenched and r²SCAN relaxed. They are from PBE0 with 1/ε∞ of exact exchange, in one snapshot of PET-MAD's zero-point and 300 K vibrations. The sheet is cut from the 2H crystal, as r²SCAN+rVV10 relaxes that. Its edges are the free sheet's in HSE06, each moved as spin–orbit coupling moves r²SCAN's. The code is our DFT code, but for the crystal, the spin–orbit shifts and the glass's ε∞, which are VASP's.", "check_against_measurements": {"summary": "This method failed its check, against 20 barriers for holes by photoemission on MoS₂ and WS₂ of one or more layers. A change of insulator was 1.31 eV off (root mean square), where 0.5 was allowed and predicting no change gives 1.28. The values were 1.0 eV off, and the worst, one each of TiO₂ and ZnO, 2.5 eV. Three changes of channel on silica were 0.95 eV off, against 0.57. Six conduction edges by internal photoemission were from 0.4 eV too low to 1.4 eV too high. These figures are from before hydrogen was tethered to the anions in the melt. The channel's gap, which the barrier for electrons subtracts, is unchecked, as are the density, the permittivity and the bonds.", "properties": {}}, "caveats": ["The barriers rest on the dipoles of the film's faces, which the potential and the assumed amount of hydrogen set, and the standard errors leave that out. The potential feels no long-range field, and nothing keeps a film unpolarised. So a stack's barriers are for the film's middle, between faces whose own can differ by 2 eV. An insulator that is grown on a sheet may meet it quite differently, and its screening of the sheet's gap isn't included.", "A stack has a gap if r²SCAN gives it over 0.3 eV at its one k-point. The others are averaged in, and the mean is unsound if they are the majority.", "By our own rule, a cell is partly crystallised if its cations' strongest Bragg peak is over half a perfect crystal's. Glassy ones have 0.15 to 0.4 of it, and some lie between.", "The hybrid's gaps of these glasses can miss those of real films by about 2 eV either way. Silica's is 9.9 eV against a measured 8.9 (Afanas'ev and Stesmans, 2000).", "The quick quench leaves defects in some films, such as molecules of water, or silicon with under four anions."], "this_stack": {"electron_barrier_ev": null, "hole_barrier_ev": null, "r2scan_gap_at_one_k_point_ev": 0.272}, "mean_of_all_stacks": {"electron_barrier_ev": null, "hole_barrier_ev": null, "percent_with_a_gap": 6.25}, "partly_crystallised": false, "strongest_bragg_peak_of_the_cations": 0.272, "closest_pair_across_without_hydrogen": {"atoms": "S–N", "angstrom": 2.95}, "hydrogens_on_no_anion": 0, "oxygens_with_two_or_more_hydrogens": 0, "quench_ps": 14.7, "structure_from_learned_potential": {"lattice_angstrom": [[10.97, 0.0, 0.0], [-5.485, 9.5, 0.0], [0.0, 0.0, 24.957]], "sites_fractional": [["W", 0.1725, 0.686, 0.0578], ["S", 0.8387, 0.3535, 0.9946], ["S", 0.8401, 0.3518, 0.1208], ["W", 0.3402, 0.0193, 0.0574], ["S", 0.0048, 0.6838, 0.9953], ["S", 0.0074, 0.6874, 0.1209], ["W", 0.1745, 0.1864, 0.0555], ["S", 0.8403, 0.8528, 0.9939], ["S", 0.8406, 0.8533, 0.1195], ["W", 0.3401, 0.5192, 0.0566], ["S", 0.0054, 0.1863, 0.9937], ["S", 0.0101, 0.1894, 0.1173], ["W", 0.5066, 0.8534, 0.0568], ["S", 0.1713, 0.5195, 0.9954], ["S", 0.1736, 0.5188, 0.1199], ["W", 0.5061, 0.3518, 0.0577], ["S", 0.1739, 0.018, 0.994], ["S", 0.1729, 0.0209, 0.1196], ["W", 0.6737, 0.688, 0.0574], ["S", 0.342, 0.3538, 0.9934], ["S", 0.3381, 0.351, 0.1188], ["W", 0.8394, 0.0192, 0.0567], ["S", 0.5073, 0.6867, 0.9941], ["S", 0.5066, 0.6876, 0.1187], ["W", 0.6732, 0.186, 0.0578], ["S", 0.3391, 0.8518, 0.9943], ["S", 0.3399, 0.8529, 0.12], ["W", 0.8408, 0.5194, 0.0586], ["S", 0.5077, 0.1864, 0.9952], ["S", 0.5056, 0.1856, 0.1204], ["W", 0.0063, 0.8522, 0.0572], ["S", 0.6751, 0.5217, 0.9969], ["S", 0.6719, 0.5201, 0.1201], ["W", 0.0058, 0.3539, 0.057], ["S", 0.6733, 0.0203, 0.9942], ["S", 0.6734, 0.019, 0.1201], ["O", 0.4233, 0.2801, 0.2678], ["La", 0.5418, 0.3259, 0.587], ["N", 0.4363, 0.9215, 0.5557], ["La", 0.9252, 0.6166, 0.6094], ["O", 0.5229, 0.5465, 0.3153], ["N", 0.6257, 0.406, 0.8776], ["N", 0.3155, 0.1412, 0.5459], ["O", 0.1522, 0.003, 0.7668], ["O", 0.2208, 0.6187, 0.7428], ["La", 0.3961, 0.0327, 0.7434], ["O", 0.1029, 0.5476, 0.6391], ["O", 0.8187, 0.9303, 0.3327], ["O", 0.7574, 0.5932, 0.5481], ["O", 0.1544, 0.8062, 0.6808], ["La", 0.5506, 0.178, 0.4071], ["O", 0.7107, 0.1884, 0.8571], ["O", 0.673, 0.8046, 0.5233], ["O", 0.1955, 0.4307, 0.5531], ["La", 0.088, 0.3288, 0.252], ["O", 0.8738, 0.2206, 0.3052], ["Al", 0.4078, 0.6082, 0.2914], ["O", 0.8872, 0.0099, 0.7263], ["La", 0.49, 0.5626, 0.4811], ["La", 0.9, 0.1274, 0.3934], ["Al", 0.6727, 0.1842, 0.664], ["O", 0.568, 0.4134, 0.4247], ["Al", 0.8895, 0.0413, 0.6539], ["N", 0.3301, 0.1005, 0.3578], ["La", 0.022, 0.3307, 0.8713], ["La", 0.0733, 0.0039, 0.2757], ["O", 0.4033, 0.4599, 0.7681], ["Al", 0.2261, 0.692, 0.6786], ["La", 0.1538, 0.907, 0.407], ["O", 0.92, 0.1747, 0.5072], ["La", 0.5869, 0.417, 0.7304], ["O", 0.5866, 0.1525, 0.3007], ["O", 0.4628, 0.7871, 0.2979], ["La", 0.2835, 0.4289, 0.6349], ["O", 0.2813, 0.9731, 0.2536], ["O", 0.1163, 0.2004, 0.3232], ["La", 0.342, 0.325, 0.3614], ["N", 0.3852, 0.511, 0.2284], ["La", 0.8674, 0.6031, 0.8566], ["N", 0.9764, 0.2712, 0.7835], ["La", 0.8078, 0.3848, 0.3083], ["N", 0.8842, 0.3959, 0.3972], ["N", 0.7641, 0.3654, 0.6315], ["O", 0.5935, 0.2054, 0.5075], ["La", 0.9193, 0.818, 0.7283], ["Al", 0.5745, 0.2282, 0.8526], ["O", 0.3678, 0.9789, 0.4532], ["O", 0.8793, 0.8373, 0.8332], ["La", 0.9429, 0.4337, 0.7387], ["La", 0.1967, 0.9988, 0.62], ["O", 0.4068, 0.3139, 0.6656], ["O", 0.6519, 0.6633, 0.7031], ["O", 0.2499, 0.3735, 0.4375], ["La", 0.1574, 0.2187, 0.5074], ["La", 0.1356, 0.5081, 0.4086], ["La", 0.707, 0.0081, 0.2721], ["O", 0.0937, 0.8116, 0.5574], ["O", 0.477, 0.2377, 0.7951], ["O", 0.8846, 0.7053, 0.4367], ["O", 0.2466, 0.5089, 0.3265], ["O", 0.6976, 0.5198, 0.2487], ["O", 0.2144, 0.7353, 0.3748], ["La", 0.1438, 0.0073, 0.8615], ["O", 0.0175, 0.8016, 0.3205], ["La", 0.739, 0.0765, 0.7841], ["O", 0.4064, 0.0723, 0.8763], ["O", 0.4736, 0.8852, 0.783], ["N", 0.2849, 0.5497, 0.875], ["La", 0.6456, 0.737, 0.6136], ["N", 0.1684, 0.2276, 0.8497], ["La", 0.1345, 0.2142, 0.7508], ["N", 0.4098, 0.7454, 0.653], ["La", 0.243, 0.7143, 0.8337], ["O", 0.0074, 0.5169, 0.8312], ["N", 0.9236, 0.0708, 0.2276], ["O", 0.3361, 0.6595, 0.4666], ["Al", 0.4103, 0.0537, 0.5187], ["N", 0.9041, 0.8792, 0.6291], ["O", 0.0318, 0.0213, 0.4473], ["Al", 0.4991, 0.9359, 0.6254], ["O", 0.1018, 0.7837, 0.8713], ["La", 0.8999, 0.8354, 0.5122], ["La", 0.9497, 0.3194, 0.584], ["O", 0.5908, 0.7097, 0.4116], ["La", 0.6743, 0.0221, 0.5141], ["N", 0.0156, 0.5075, 0.2524], ["O", 0.4805, 0.5113, 0.5774], ["O", 0.9851, 0.5203, 0.5301], ["O", 0.8356, 0.5801, 0.7626], ["La", 0.3948, 0.4069, 0.8591], ["La", 0.2404, 0.6881, 0.5455], ["N", 0.6987, 0.2267, 0.7358], ["La", 0.4653, 0.824, 0.3975], ["N", 0.0593, 0.2145, 0.6434], ["La", 0.7548, 0.7056, 0.3591], ["Al", 0.4116, 0.1202, 0.2896], ["N", 0.6673, 0.0395, 0.4176], ["La", 0.4715, 0.6905, 0.7436], ["Al", 0.5118, 0.4572, 0.2523], ["La", 0.7991, 0.473, 0.4702], ["N", 0.4717, 0.0769, 0.6555], ["La", 0.1946, 0.7452, 0.2831], ["N", 0.7146, 0.0402, 0.6309], ["H", 0.9093, 0.0311, 0.1898], ["H", 0.9786, 0.5125, 0.2151], ["H", 0.7439, 0.5492, 0.2145], ["H", 0.3827, 0.5454, 0.1912], ["H", 0.4182, 0.0322, 0.909], ["H", 0.6502, 0.4136, 0.9174], ["H", 0.8153, 0.8526, 0.8545], ["H", 0.3156, 0.5905, 0.9127]]}, "structure_after_r2scan": {"lattice_angstrom": [[10.97, 0.0, 0.0], [-5.485, 9.5, 0.0], [0.0, 0.0, 24.957]], "sites_fractional": [["W", 0.1278, 0.7032, 0.0553], ["S", 0.795, 0.37, 0.9933], ["S", 0.7956, 0.3695, 0.1189], ["W", 0.2949, 0.0363, 0.0555], ["S", 0.9589, 0.7014, 0.9931], ["S", 0.9615, 0.7036, 0.1187], ["W", 0.1259, 0.2018, 0.0541], ["S", 0.7935, 0.8695, 0.9926], ["S", 0.794, 0.8703, 0.1186], ["W", 0.2942, 0.5362, 0.0548], ["S", 0.9594, 0.2018, 0.9915], ["S", 0.9622, 0.2039, 0.1182], ["W", 0.4607, 0.8709, 0.0559], ["S", 0.128, 0.537, 0.9919], ["S", 0.1286, 0.5362, 0.1181], ["W", 0.4601, 0.3689, 0.0559], ["S", 0.1274, 0.0347, 0.9919], ["S", 0.1281, 0.0371, 0.1179], ["W", 0.6273, 0.7038, 0.0563], ["S", 0.2949, 0.3697, 0.9916], ["S", 0.29, 0.366, 0.1171], ["W", 0.7948, 0.0373, 0.0556], ["S", 0.4627, 0.7054, 0.9932], ["S", 0.4599, 0.7043, 0.1182], ["W", 0.6278, 0.2034, 0.056], ["S", 0.2947, 0.8695, 0.9924], ["S", 0.2934, 0.8695, 0.1188], ["W", 0.7933, 0.5361, 0.0563], ["S", 0.4617, 0.2041, 0.993], ["S", 0.4606, 0.2025, 0.1191], ["W", 0.9605, 0.8696, 0.0555], ["S", 0.6264, 0.5383, 0.9938], ["S", 0.626, 0.5359, 0.1191], ["W", 0.9619, 0.3694, 0.0551], ["S", 0.6273, 0.0372, 0.9928], ["S", 0.6286, 0.037, 0.1192], ["O", 0.4265, 0.2654, 0.2652], ["La", 0.562, 0.3246, 0.5901], ["N", 0.4514, 0.93, 0.5578], ["La", 0.9393, 0.6156, 0.6065], ["O", 0.532, 0.535, 0.3123], ["N", 0.6433, 0.4067, 0.8847], ["N", 0.3353, 0.1507, 0.5478], ["O", 0.178, 0.0026, 0.7643], ["O", 0.2293, 0.6343, 0.7447], ["La", 0.428, 0.0442, 0.7446], ["O", 0.1194, 0.5383, 0.6408], ["O", 0.8245, 0.9107, 0.3295], ["O", 0.7624, 0.5678, 0.5434], ["O", 0.1456, 0.7901, 0.6739], ["La", 0.549, 0.1497, 0.4017], ["O", 0.7444, 0.2003, 0.859], ["O", 0.6732, 0.7965, 0.528], ["O", 0.2295, 0.4362, 0.5512], ["La", 0.0933, 0.3228, 0.2582], ["O", 0.8702, 0.2016, 0.3026], ["Al", 0.4206, 0.5999, 0.2883], ["O", 0.9122, 0.0149, 0.7253], ["La", 0.4871, 0.5565, 0.4943], ["La", 0.9105, 0.1263, 0.3944], ["Al", 0.6934, 0.1839, 0.6656], ["O", 0.6274, 0.3979, 0.3969], ["Al", 0.9092, 0.0385, 0.6526], ["N", 0.3229, 0.082, 0.3549], ["La", 0.0373, 0.3305, 0.8676], ["La", 0.0739, 0.992, 0.2858], ["O", 0.408, 0.4549, 0.7677], ["Al", 0.2352, 0.6926, 0.6781], ["La", 0.1576, 0.8885, 0.4116], ["O", 0.9297, 0.1786, 0.5065], ["La", 0.5984, 0.4204, 0.7308], ["O", 0.5795, 0.1243, 0.2985], ["O", 0.4776, 0.7785, 0.2961], ["La", 0.2991, 0.425, 0.6358], ["O", 0.2715, 0.956, 0.2519], ["O", 0.1207, 0.1988, 0.3296], ["La", 0.3598, 0.3197, 0.3612], ["N", 0.4051, 0.5084, 0.2245], ["La", 0.8839, 0.6075, 0.8564], ["N", 0.0016, 0.2795, 0.78], ["La", 0.8069, 0.3673, 0.3141], ["N", 0.917, 0.3766, 0.3963], ["N", 0.7864, 0.3661, 0.6352], ["O", 0.6061, 0.2078, 0.505], ["La", 0.9371, 0.8159, 0.727], ["Al", 0.6033, 0.2353, 0.8547], ["O", 0.3726, 0.974, 0.4563], ["O", 0.9086, 0.842, 0.8325], ["La", 0.9579, 0.4398, 0.7375], ["La", 0.208, 0.005, 0.6201], ["O", 0.4098, 0.2998, 0.6704], ["O", 0.6641, 0.6669, 0.7096], ["O", 0.2807, 0.3678, 0.4411], ["La", 0.1638, 0.205, 0.5082], ["La", 0.1578, 0.4989, 0.4128], ["La", 0.7129, 0.9895, 0.2716], ["O", 0.1017, 0.8167, 0.553], ["O", 0.4975, 0.2494, 0.8008], ["O", 0.8983, 0.688, 0.4367], ["O", 0.2629, 0.5031, 0.3252], ["O", 0.7047, 0.4996, 0.247], ["O", 0.2307, 0.7254, 0.3797], ["La", 0.1772, 0.0089, 0.8576], ["O", 0.0208, 0.7814, 0.3253], ["La", 0.7638, 0.0775, 0.7838], ["O", 0.4408, 0.0708, 0.877], ["O", 0.4973, 0.8889, 0.7871], ["N", 0.3027, 0.5486, 0.8738], ["La", 0.6591, 0.7492, 0.6202], ["N", 0.1841, 0.2222, 0.8515], ["La", 0.1578, 0.2136, 0.7485], ["N", 0.4203, 0.7523, 0.6551], ["La", 0.2568, 0.7158, 0.8367], ["O", 0.0242, 0.522, 0.8323], ["N", 0.9484, 0.0712, 0.2226], ["O", 0.3581, 0.6644, 0.472], ["Al", 0.4246, 0.0593, 0.5191], ["N", 0.9125, 0.8698, 0.6309], ["O", 0.0365, 0.0083, 0.4498], ["Al", 0.5128, 0.9399, 0.6269], ["O", 0.1158, 0.7812, 0.8801], ["La", 0.8959, 0.815, 0.5098], ["La", 0.9696, 0.3203, 0.584], ["O", 0.5962, 0.6755, 0.4169], ["La", 0.6837, 0.0178, 0.514], ["N", 0.0182, 0.4985, 0.2559], ["O", 0.5082, 0.5155, 0.5885], ["O", 0.0065, 0.5186, 0.5289], ["O", 0.845, 0.5763, 0.764], ["La", 0.4106, 0.4033, 0.8583], ["La", 0.2557, 0.6974, 0.5463], ["N", 0.7071, 0.217, 0.7386], ["La", 0.4865, 0.8043, 0.3963], ["N", 0.0801, 0.2015, 0.6364], ["La", 0.7602, 0.6757, 0.3609], ["Al", 0.4079, 0.1018, 0.287], ["N", 0.6744, 0.0224, 0.4179], ["La", 0.477, 0.6902, 0.7463], ["Al", 0.521, 0.4433, 0.2504], ["La", 0.8124, 0.4514, 0.4671], ["N", 0.4929, 0.0838, 0.6567], ["La", 0.1954, 0.732, 0.289], ["N", 0.7306, 0.038, 0.6333], ["H", 0.946, 0.0092, 0.1914], ["H", 0.9715, 0.5028, 0.2206], ["H", 0.7616, 0.5321, 0.2154], ["H", 0.3975, 0.5411, 0.1877], ["H", 0.4637, 0.02, 0.903], ["H", 0.6796, 0.4183, 0.9231], ["H", 0.8469, 0.8713, 0.848], ["H", 0.3389, 0.5877, 0.9116]]}, "definitions": "The barrier for holes is the channel's valence edge less the insulator's, and that for electrons is the insulator's conduction edge less the channel's. By our own rule, the glass's valence edge passes over one filled level for every 20 anions, which in oxides usually puts it 0.2 to 0.7 eV under the highest, and with nitrogen can put it further. Its conduction edge passes over up to as many empty levels that are spread over fewer than ten atoms.", "notes_on_the_results": {"why_null": "Most of this design's stacks have no gap, so charge can cross their interfaces and pin the line-up. The mean barriers are left null, as are those of each stack with no gap."}, "run_times": ["r²SCAN and HSE06 on the channel in our DFT code, 2 runs (3 to 12 atoms): 22 to 28 s each on 16 vCPUs (AMD EPYC, Intel Xeon).", "melt, quench and vibrations of the glass with PET-MAD, 6 runs (92 atoms): 1,746 to 2,002 s each on 4 vCPUs (AMD EPYC).", "r²SCAN relaxation of the glass in our DFT code, 6 runs (92 atoms): 247 to 709 s each on 16 vCPUs (AMD EPYC, Intel Xeon).", "levels of the glass in our DFT code, once with HSE06 and twice with dielectric-dependent PBE0, 6 runs (92 atoms): 242 to 425 s each on 16 vCPUs (AMD EPYC).", "melt and quench of the film with PET-MAD, 16 runs (115 atoms): 1,530 to 2,993 s each on 4 vCPUs (AMD EPYC).", "relaxation of the sheet on the film with PET-MAD and D3, 16 runs (151 atoms): 333 to 704 s each on 4 vCPUs (AMD EPYC).", "r²SCAN+rVV10 relaxation of the stack in our DFT code, 16 runs (151 atoms): 85 to 222 s each on 16 vCPUs (AMD EPYC)."]}